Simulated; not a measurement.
{"formula": "TiZnBi", "space_group": "I4/mmm", "property": "magnetic moments under pressure", "method": {"name": "r²SCAN, from cells of slightly less and more volume with the shape and atoms relaxed, at 0 K", "program": "dft", "known_error": "In our tests of r²SCAN on three strongly magnetic metals, the net moment's fall with pressure was within 12% of the measured one in two of them, but three times too small in YFe₂, and in 29 crystals whose d ln m/d ln V was 1 or more, another meta-GGA found no magnetic order in half, and typically differed by a factor of two in the rest."}, "notes": ["The values leave out spin–orbit coupling."], "caution": "The crystal's structure or ground state is in some doubt; see the notes after the results.", "values": {"log_moment_slope_with_log_volume": 6.42, "hydrostatic_bulk_modulus_GPa": 69.7}, "structure": {"cell": {"a": 4.224, "c": 13.741}, "sites": [["Ti", "4c", 0, 0.5, 0], ["Zn", "4e", 0, 0, 0.1301], ["Bi", "4e", 0, 0, 0.3448]], "relaxed_in": "r²SCAN", "starting_structure": "a calculated one from the Alexandria database"}, "ground_state": {"method": "r²SCAN", "program": "dft", "energy_above_hull_meV_per_atom": 19, "magnetic_order": "ferromagnetic", "kind_of_order_is_decided_in_this_method": false}, "notes_on_the_results": {"notes": ["With 2% less and more volume (steps of 0.02 in ln V), and the shape and atoms relaxed, in the same magnetic order, the pressure changes by +1.46 and −1.33 GPa, which is a bulk modulus of 69.7 GPa. Each 1% of volume changes a by 0.34% and c by 0.32%.", "The integral of the spin density's size, which is 0.10 μB per atom, changes by −12.41% when squeezed and by +13.25% when stretched, so d ln m/d ln V is 6.42. The net moment changes by −0.030 and +0.031 μB per formula unit.", "The remaining notes are on the crystal's structure and ground state.", "The magnetic order is undecided, since the lowest states are too close to rank with confidence. DFT often gives a metal weak moments that the real one lacks, so this one's may not be real."]}, "run_times": {"this_property": ["r²SCAN relaxation in a fixed cell, 7 runs (6 atoms, 800 k-points, spin-polarised): from 12 s (1 step) to 20 s (4 steps) on 16 vCPUs (AMD EPYC), summing to 1.7 min."]}}